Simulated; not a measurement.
{"material": "amorphous Ta₀.₆Hf₀.₄O₂.₃ on GaN", "family": "amorphous insulators on GaN and silicon carbide", "design": {"channel": "GaN", "host": "Ta", "guest": "Hf", "share": 0.4, "nitrogen": 0}, "what": "one periodic stack of amorphous Ta₀.₆Hf₀.₄O₂.₃ and GaN(0001), with two interfaces", "formula": "Ga120Hf12Ta18H18N120O78", "method": "Quenched from the melt with the learned potential PET-MAD, and partly relaxed in r²SCAN with the channel's inner planes held. The barriers use this stack's line-up, HSE06 edges for the channel, and dielectric-dependent PBE0 edges for the vibrating glass. The channel is two mirrored halves, whose backs are capped with hydrogen and face each other across a gap.", "check_against_measurements": {"summary": "Barriers for holes were compared with 18 photoemission values from three groups, mostly of simple oxides on GaN. A change of insulator within one group's values was 0.63 eV off, against 1.03 eV for predicting no change, but among the metal oxides alone it was hardly better than predicting no change. Barriers for electrons failed the same check (1.6 eV off, no better than no change), and oxynitrides, the interface's own dipole and the other properties are unchecked.", "properties": {"barrier for holes": {"bar": "missed, with an error in a change of 0.63 eV, where 0.5 was allowed and predicting no change gives 1.03", "least_change_taken_as_resolved": "0.65 eV"}}, "failed": {"barrier for electrons": "an error in a change of 1.63 eV, against a bar of 0.50 and 1.60 for predicting no change"}}, "known_limit": "Against 12 measured cases on GaN and SiC, ten of this method's conduction edges were within about 0.8 eV, as often high as low. MgO's was about 3 eV too low, and that of an oxide of Al and Ti 1.5 eV too high. So a change in the barrier for electrons between insulators was no better than predicting none.", "caveats": ["By our own rule, a cell is partly crystallised if its cations' strongest Bragg peak is over half a perfect crystal's. Glassy ones have 0.15 to 0.4 of it, and some lie between.", "The hybrid's gaps of these glasses can miss those of real films by about 2 eV either way. Silica's is 9.9 eV against a measured 8.9 (Afanas'ev and Stesmans, 2000), and MgO's barriers on GaN are 2.3 eV for holes and 0.1 for electrons, against a measured 1.2 and 2.8 (Supardan and colleagues, 2019)."], "against_photoemission": "This very pair wasn't compared. In the check's Ta₂O₅ on GaN, the insulator's conduction edge over the channel's valence edge is 0.78 eV above one group's measured value, and the barrier for holes is 0.44 eV above one group's measured value. This design may miss by another amount.", "quench_ps": 13.8, "partly_crystallised": false, "strongest_bragg_peak_of_the_cations": 0.251, "barriers_ev": {"electrons": 1.457, "holes": 1.028}, "r2scan_gap_at_one_k_point_ev": 2.399, "largest_force_left_ev_angstrom": 0.062, "structure_from_learned_potential": {"lattice_angstrom": [[9.567, 5.524, 0.0], [-9.567, 5.524, 0.0], [0.0, 0.0, 45.558]], "sites_fractional": [["Ga", 0.0038, 0.4974, 0.6143], ["Ga", 0.1655, 0.8288, 0.617], ["Ga", 0.9979, 0.9965, 0.6169], ["Ga", 0.1631, 0.3288, 0.6132], ["Ga", 0.335, 0.671, 0.6154], ["Ga", 0.3328, 0.1629, 0.6157], ["Ga", 0.4936, 0.4976, 0.6186], ["Ga", 0.6665, 0.8324, 0.6185], ["Ga", 0.5, 0.9979, 0.6124], ["Ga", 0.6611, 0.3322, 0.6112], ["Ga", 0.833, 0.6544, 0.622], ["Ga", 0.8343, 0.1667, 0.6133], ["N", 0.1681, 0.6672, 0.6006], ["N", 0.3305, 0.9961, 0.6017], ["N", 0.1647, 0.1611, 0.6016], ["N", 0.331, 0.5008, 0.6024], ["N", 0.5031, 0.8318, 0.6008], ["N", 0.4918, 0.3339, 0.6012], ["N", 0.6678, 0.662, 0.606], ["N", 0.8329, 0.9969, 0.6026], ["N", 0.6664, 0.1654, 0.5995], ["N", 0.835, 0.4976, 0.6021], ["N", 0.9947, 0.8259, 0.6046], ["N", 0.9997, 0.3306, 0.6], ["Ga", 0.1676, 0.6675, 0.5585], ["Ga", 0.3322, 0.9991, 0.5588], ["Ga", 0.1661, 0.1651, 0.5588], ["Ga", 0.3339, 0.5009, 0.5592], ["Ga", 0.5007, 0.8325, 0.5585], ["Ga", 0.4976, 0.3338, 0.5585], ["Ga", 0.6675, 0.6657, 0.561], ["Ga", 0.8331, 0.9988, 0.5593], ["Ga", 0.6669, 0.1664, 0.5575], ["Ga", 0.8345, 0.5014, 0.559], ["Ga", 0.9987, 0.8313, 0.5604], ["Ga", 1.0, 0.3333, 0.5578], ["N", 0.0, 0.5, 0.5448], ["N", 0.1667, 0.8333, 0.5448], ["N", 0.0, 0.0, 0.5448], ["N", 0.1667, 0.3333, 0.5448], ["N", 0.3333, 0.6667, 0.5448], ["N", 0.3333, 0.1667, 0.5448], ["N", 0.5, 0.5, 0.5448], ["N", 0.6667, 0.8333, 0.5448], ["N", 0.5, 0.0, 0.5448], ["N", 0.6667, 0.3333, 0.5448], ["N", 0.8333, 0.6667, 0.5448], ["N", 0.8333, 0.1667, 0.5448], ["Ga", 0.0, 0.5, 0.5018], ["Ga", 0.1667, 0.8333, 0.5018], ["Ga", 0.0, 0.0, 0.5018], ["Ga", 0.1667, 0.3333, 0.5018], ["Ga", 0.3333, 0.6667, 0.5018], ["Ga", 0.3333, 0.1667, 0.5018], ["Ga", 0.5, 0.5, 0.5018], ["Ga", 0.6667, 0.8333, 0.5018], ["Ga", 0.5, 0.0, 0.5018], ["Ga", 0.6667, 0.3333, 0.5018], ["Ga", 0.8333, 0.6667, 0.5018], ["Ga", 0.8333, 0.1667, 0.5018], ["N", 0.1667, 0.6667, 0.4878], ["N", 0.3333, 1.0, 0.4878], ["N", 0.1667, 0.1667, 0.4878], ["N", 0.3333, 0.5, 0.4878], ["N", 0.5, 0.8333, 0.4878], ["N", 0.5, 0.3333, 0.4878], ["N", 0.6667, 0.6667, 0.4878], ["N", 0.8333, 1.0, 0.4878], ["N", 0.6667, 0.1667, 0.4878], ["N", 0.8333, 0.5, 0.4878], ["N", 0.0, 0.8333, 0.4878], ["N", 1.0, 0.3333, 0.4878], ["Ga", 0.1667, 0.6667, 0.4448], ["Ga", 0.3333, 1.0, 0.4448], ["Ga", 0.1667, 0.1667, 0.4448], ["Ga", 0.3333, 0.5, 0.4448], ["Ga", 0.5, 0.8333, 0.4448], ["Ga", 0.5, 0.3333, 0.4448], ["Ga", 0.6667, 0.6667, 0.4448], ["Ga", 0.8333, 1.0, 0.4448], ["Ga", 0.6667, 0.1667, 0.4448], ["Ga", 0.8333, 0.5, 0.4448], ["Ga", 0.0, 0.8333, 0.4448], ["Ga", 1.0, 0.3333, 0.4448], ["N", 0.0, 0.5, 0.4308], ["N", 0.1667, 0.8333, 0.4308], ["N", 0.0, 0.0, 0.4308], ["N", 0.1667, 0.3333, 0.4308], ["N", 0.3333, 0.6667, 0.4308], ["N", 0.3333, 0.1667, 0.4308], ["N", 0.5, 0.5, 0.4308], ["N", 0.6667, 0.8333, 0.4308], ["N", 0.5, 0.0, 0.4308], ["N", 0.6667, 0.3333, 0.4308], ["N", 0.8333, 0.6667, 0.4308], ["N", 0.8333, 0.1667, 0.4308], ["Ga", 0.0, 0.5, 0.3878], ["Ga", 0.1667, 0.8333, 0.3878], ["Ga", 0.0, 0.0, 0.3878], ["Ga", 0.1667, 0.3333, 0.3878], ["Ga", 0.3333, 0.6667, 0.3878], ["Ga", 0.3333, 0.1667, 0.3878], ["Ga", 0.5, 0.5, 0.3878], ["Ga", 0.6667, 0.8333, 0.3878], ["Ga", 0.5, 0.0, 0.3878], ["Ga", 0.6667, 0.3333, 0.3878], ["Ga", 0.8333, 0.6667, 0.3878], ["Ga", 0.8333, 0.1667, 0.3878], ["N", 0.1667, 0.6667, 0.3738], ["N", 0.3333, 1.0, 0.3738], ["N", 0.1667, 0.1667, 0.3738], ["N", 0.3333, 0.5, 0.3738], ["N", 0.5, 0.8333, 0.3738], ["N", 0.5, 0.3333, 0.3738], ["N", 0.6667, 0.6667, 0.3738], ["N", 0.8333, 1.0, 0.3738], ["N", 0.6667, 0.1667, 0.3738], ["N", 0.8333, 0.5, 0.3738], ["N", 0.0, 0.8333, 0.3738], ["N", 1.0, 0.3333, 0.3738], ["H", 0.3333, 1.0, 0.3514], ["H", 0.1667, 0.1667, 0.3514], ["H", 0.3333, 0.5, 0.3514], ["H", 0.5, 0.8333, 0.3514], ["H", 0.6667, 0.6667, 0.3514], ["H", 0.6667, 0.1667, 0.3514], ["H", 0.8333, 0.5, 0.3514], ["H", 0.0, 0.8333, 0.3514], ["H", 1.0, 0.3333, 0.3514], ["Ga", 0.0029, 0.5056, 0.0029], ["Ga", 0.17, 0.8392, 1.0], ["Ga", 0.0008, 0.0044, 0.0007], ["Ga", 0.1661, 0.3418, 0.9991], ["Ga", 0.3368, 0.675, 0.0008], ["Ga", 0.3294, 0.1697, 0.9971], ["Ga", 0.4972, 0.5045, 0.0003], ["Ga", 0.6683, 0.8403, 0.9999], ["Ga", 0.5037, 0.011, 0.9999], ["Ga", 0.6677, 0.3406, 0.0019], ["Ga", 0.834, 0.6732, 0.0009], ["Ga", 0.8329, 0.1695, 0.0015], ["N", 0.1704, 0.675, 0.0148], ["N", 0.3348, 0.008, 0.0136], ["N", 0.1667, 0.1735, 0.0131], ["N", 0.3328, 0.5047, 0.0144], ["N", 0.5051, 0.845, 0.0143], ["N", 0.4965, 0.3351, 0.0129], ["N", 0.6647, 0.6704, 0.0142], ["N", 0.8349, 0.0034, 0.0146], ["N", 0.6697, 0.1761, 0.0155], ["N", 0.8346, 0.5067, 0.0146], ["N", 0.0019, 0.837, 0.0142], ["N", 0.0002, 0.3357, 0.0149], ["Ga", 0.168, 0.6686, 0.0573], ["Ga", 0.3339, 0.0016, 0.0564], ["Ga", 0.1672, 0.1679, 0.0563], ["Ga", 0.333, 0.5003, 0.057], ["Ga", 0.5012, 0.8354, 0.0569], ["Ga", 0.4986, 0.3327, 0.0565], ["Ga", 0.6662, 0.6672, 0.0569], ["Ga", 0.8335, 0.0001, 0.0571], ["Ga", 0.667, 0.1675, 0.0575], ["Ga", 0.8334, 0.5008, 0.0574], ["Ga", 0.0006, 0.8337, 0.057], ["Ga", 0.0005, 0.333, 0.0573], ["N", 0.0, 0.5, 0.0711], ["N", 0.1667, 0.8333, 0.0711], ["N", 0.0, 0.0, 0.0711], ["N", 0.1667, 0.3333, 0.0711], ["N", 0.3333, 0.6667, 0.0711], ["N", 0.3333, 0.1667, 0.0711], ["N", 0.5, 0.5, 0.0711], ["N", 0.6667, 0.8333, 0.0711], ["N", 0.5, 0.0, 0.0711], ["N", 0.6667, 0.3333, 0.0711], ["N", 0.8333, 0.6667, 0.0711], ["N", 0.8333, 0.1667, 0.0711], ["Ga", 0.0, 0.5, 0.114], ["Ga", 0.1667, 0.8333, 0.114], ["Ga", 0.0, 0.0, 0.114], ["Ga", 0.1667, 0.3333, 0.114], ["Ga", 0.3333, 0.6667, 0.114], ["Ga", 0.3333, 0.1667, 0.114], ["Ga", 0.5, 0.5, 0.114], ["Ga", 0.6667, 0.8333, 0.114], ["Ga", 0.5, 0.0, 0.114], ["Ga", 0.6667, 0.3333, 0.114], ["Ga", 0.8333, 0.6667, 0.114], ["Ga", 0.8333, 0.1667, 0.114], ["N", 0.1667, 0.6667, 0.1281], ["N", 0.3333, 1.0, 0.1281], ["N", 0.1667, 0.1667, 0.1281], ["N", 0.3333, 0.5, 0.1281], ["N", 0.5, 0.8333, 0.1281], ["N", 0.5, 0.3333, 0.1281], ["N", 0.6667, 0.6667, 0.1281], ["N", 0.8333, 1.0, 0.1281], ["N", 0.6667, 0.1667, 0.1281], ["N", 0.8333, 0.5, 0.1281], ["N", 0.0, 0.8333, 0.1281], ["N", 1.0, 0.3333, 0.1281], ["Ga", 0.1667, 0.6667, 0.171], ["Ga", 0.3333, 1.0, 0.171], ["Ga", 0.1667, 0.1667, 0.171], ["Ga", 0.3333, 0.5, 0.171], ["Ga", 0.5, 0.8333, 0.171], ["Ga", 0.5, 0.3333, 0.171], ["Ga", 0.6667, 0.6667, 0.171], ["Ga", 0.8333, 1.0, 0.171], ["Ga", 0.6667, 0.1667, 0.171], ["Ga", 0.8333, 0.5, 0.171], ["Ga", 0.0, 0.8333, 0.171], ["Ga", 1.0, 0.3333, 0.171], ["N", 0.0, 0.5, 0.1851], ["N", 0.1667, 0.8333, 0.1851], ["N", 0.0, 0.0, 0.1851], ["N", 0.1667, 0.3333, 0.1851], ["N", 0.3333, 0.6667, 0.1851], ["N", 0.3333, 0.1667, 0.1851], ["N", 0.5, 0.5, 0.1851], ["N", 0.6667, 0.8333, 0.1851], ["N", 0.5, 0.0, 0.1851], ["N", 0.6667, 0.3333, 0.1851], ["N", 0.8333, 0.6667, 0.1851], ["N", 0.8333, 0.1667, 0.1851], ["Ga", 0.0, 0.5, 0.228], ["Ga", 0.1667, 0.8333, 0.228], ["Ga", 0.0, 0.0, 0.228], ["Ga", 0.1667, 0.3333, 0.228], ["Ga", 0.3333, 0.6667, 0.228], ["Ga", 0.3333, 0.1667, 0.228], ["Ga", 0.5, 0.5, 0.228], ["Ga", 0.6667, 0.8333, 0.228], ["Ga", 0.5, 0.0, 0.228], ["Ga", 0.6667, 0.3333, 0.228], ["Ga", 0.8333, 0.6667, 0.228], ["Ga", 0.8333, 0.1667, 0.228], ["N", 0.1667, 0.6667, 0.2421], ["N", 0.3333, 1.0, 0.2421], ["N", 0.1667, 0.1667, 0.2421], ["N", 0.3333, 0.5, 0.2421], ["N", 0.5, 0.8333, 0.2421], ["N", 0.5, 0.3333, 0.2421], ["N", 0.6667, 0.6667, 0.2421], ["N", 0.8333, 1.0, 0.2421], ["N", 0.6667, 0.1667, 0.2421], ["N", 0.8333, 0.5, 0.2421], ["N", 0.0, 0.8333, 0.2421], ["N", 1.0, 0.3333, 0.2421], ["H", 0.3333, 1.0, 0.2645], ["H", 0.1667, 0.1667, 0.2645], ["H", 0.3333, 0.5, 0.2645], ["H", 0.5, 0.8333, 0.2645], ["H", 0.6667, 0.6667, 0.2645], ["H", 0.6667, 0.1667, 0.2645], ["H", 0.8333, 0.5, 0.2645], ["H", 0.0, 0.8333, 0.2645], ["H", 1.0, 0.3333, 0.2645], ["O", 0.9986, 0.6776, 0.8542], ["Ta", 0.8166, 0.5457, 0.7016], ["O", 0.1789, 0.2259, 0.8479], ["Ta", 0.0612, 0.4357, 0.9303], ["O", 0.1394, 0.9425, 0.7105], ["O", 0.3673, 0.4246, 0.7584], ["O", 0.4985, 0.8572, 0.9075], ["Hf", 0.5464, 0.2787, 0.8176], ["O", 0.3242, 0.7972, 0.7083], ["O", 0.1164, 0.9631, 0.8509], ["O", 0.3662, 0.2121, 0.7954], ["O", 0.7469, 0.3427, 0.6987], ["O", 0.1339, 0.087, 0.7615], ["O", 0.1597, 0.7995, 0.6573], ["Ta", 0.1612, 0.654, 0.6786], ["O", 0.1055, 0.3128, 0.9057], ["O", 0.8611, 0.0038, 0.9071], ["O", 0.1899, 0.8788, 0.96], ["Ta", 0.6464, 0.4717, 0.87], ["O", 0.008, 0.0014, 0.6583], ["O", 0.509, 0.4001, 0.9092], ["O", 0.8115, 0.1621, 0.9616], ["O", 0.9268, 0.7767, 0.7938], ["Hf", 0.7805, 0.5651, 0.7756], ["O", 0.9671, 0.252, 0.852], ["O", 0.7069, 0.4329, 0.7419], ["Hf", 0.2896, 0.1289, 0.863], ["O", 0.6814, 0.3655, 0.959], ["O", 0.1468, 0.5209, 0.8455], ["O", 0.4619, 0.3441, 0.8537], ["O", 0.8386, 0.6005, 0.6616], ["O", 0.8815, 0.6865, 0.7374], ["O", 0.1926, 0.8331, 0.7617], ["O", 0.1267, 0.601, 0.9071], ["O", 0.6012, 0.7749, 0.8114], ["O", 0.6123, 0.1526, 0.9039], ["O", 0.7878, 0.0978, 0.7995], ["O", 0.653, 0.2364, 0.7865], ["Hf", 0.0407, 0.8837, 0.7506], ["O", 0.4378, 0.2033, 0.7351], ["O", 0.0116, 0.6027, 0.7057], ["O", 0.8122, 0.6699, 0.9603], ["O", 0.3577, 0.5363, 0.9122], ["Hf", 0.4791, 0.9837, 0.8801], ["O", 0.3324, 0.4757, 0.818], ["O", 0.0571, 0.5102, 0.6528], ["O", 0.7399, 0.6516, 0.8542], ["O", 0.3777, 0.6955, 0.7705], ["Ta", 0.3175, 0.236, 0.7579], ["Ta", 0.677, 0.1942, 0.6695], ["O", 0.2931, 0.1702, 0.9558], ["Ta", 0.1624, 0.0704, 0.6823], ["Ta", 0.1864, 0.9938, 0.9314], ["O", 0.152, 0.3056, 0.6539], ["Hf", 0.5122, 0.8616, 0.6808], ["O", 0.6556, 0.6712, 0.7625], ["O", 0.8332, 0.2567, 0.7464], ["O", 0.4444, 0.4818, 0.659], ["O", 0.8902, 0.4751, 0.7911], ["Ta", 0.8464, 0.8678, 0.9327], ["O", 0.3732, 0.6983, 0.9625], ["O", 0.8295, 0.1955, 0.6534], ["Hf", 0.6237, 0.209, 0.7385], ["O", 0.7102, 0.3783, 0.8476], ["O", 0.7683, 0.5078, 0.9043], ["O", 0.4445, 0.1037, 0.8465], ["O", 0.6148, 0.2993, 0.6501], ["O", 0.6785, 0.6921, 0.917], ["O", 0.5342, 0.0754, 0.9619], ["O", 0.2324, 0.2422, 0.7063], ["O", 0.9947, 0.9847, 0.9602], ["O", 0.6272, 0.9924, 0.8531], ["Hf", 0.0111, 0.1431, 0.8786], ["O", 0.6056, 0.0745, 0.7039], ["O", 0.0068, 0.8657, 0.9143], ["O", 0.6511, 0.8439, 0.6582], ["O", 0.8851, 0.9193, 0.732], ["O", 0.523, 0.0147, 0.6529], ["Ta", 0.1433, 0.3619, 0.8285], ["O", 0.8723, 0.9545, 0.8456], ["Ta", 0.2826, 0.4054, 0.6815], ["Ta", 0.719, 0.9508, 0.8257], ["O", 0.312, 0.008, 0.9009], ["O", 0.2332, 0.5245, 0.6981], ["O", 0.3503, 0.7102, 0.656], ["O", 0.0283, 0.5089, 0.9638], ["O", 0.6831, 0.6156, 0.7009], ["Ta", 0.3504, 0.8273, 0.7496], ["O", 0.0487, 0.3276, 0.7931], ["O", 0.1728, 0.3661, 0.9584], ["O", 0.6892, 0.8446, 0.9593], ["O", 0.4969, 0.001, 0.7564], ["O", 0.3077, 0.1275, 0.6565], ["Ta", 0.7132, 0.7609, 0.7262], ["O", 0.4952, 0.4925, 0.9592], ["O", 0.6053, 0.4768, 0.8002], ["O", 0.2004, 0.1568, 0.9022], ["Hf", 0.4699, 0.5897, 0.7871], ["Ta", 0.6924, 0.2073, 0.9404], ["Ta", 0.1427, 0.6568, 0.8677], ["O", 0.8787, 0.3376, 0.9197], ["Hf", 0.4957, 0.7135, 0.9312], ["O", 0.3076, 0.813, 0.8611], ["Ta", 0.8582, 0.2911, 0.7847], ["Hf", 0.3039, 0.3503, 0.9268], ["O", 0.5772, 0.8081, 0.7183], ["Ta", 0.6671, 0.5206, 0.9359], ["Hf", 0.9335, 0.8038, 0.8373]]}, "structure_after_r2scan": {"lattice_angstrom": [[9.567, 5.524, 0.0], [-9.567, 5.524, 0.0], [0.0, 0.0, 45.558]], "sites_fractional": [["Ga", 0.004, 0.4962, 0.6141], ["Ga", 0.166, 0.8268, 0.6171], ["Ga", 0.9985, 0.995, 0.6172], ["Ga", 0.1635, 0.3283, 0.6133], ["Ga", 0.335, 0.6696, 0.6154], ["Ga", 0.3326, 0.1602, 0.616], ["Ga", 0.4929, 0.495, 0.6186], ["Ga", 0.6665, 0.8304, 0.6181], ["Ga", 0.5003, 0.9961, 0.6125], ["Ga", 0.661, 0.3301, 0.6116], ["Ga", 0.8329, 0.6522, 0.622], ["Ga", 0.8343, 0.1653, 0.6131], ["N", 0.1684, 0.666, 0.6005], ["N", 0.3308, 0.9943, 0.6016], ["N", 0.1653, 0.1601, 0.6018], ["N", 0.3314, 0.4996, 0.6023], ["N", 0.5032, 0.8304, 0.6006], ["N", 0.4918, 0.3316, 0.6014], ["N", 0.6675, 0.6596, 0.6058], ["N", 0.8337, 0.9958, 0.6026], ["N", 0.6664, 0.164, 0.5994], ["N", 0.8347, 0.4956, 0.602], ["N", 0.9952, 0.8244, 0.6046], ["N", 0.0, 0.3295, 0.5999], ["Ga", 0.1676, 0.6675, 0.5585], ["Ga", 0.3323, 0.9989, 0.5589], ["Ga", 0.1663, 0.165, 0.559], ["Ga", 0.3338, 0.5007, 0.5592], ["Ga", 0.5007, 0.8325, 0.5585], ["Ga", 0.4975, 0.3334, 0.5587], ["Ga", 0.6674, 0.6654, 0.561], ["Ga", 0.8332, 0.9986, 0.5594], ["Ga", 0.6668, 0.1662, 0.5575], ["Ga", 0.8344, 0.5011, 0.5591], ["Ga", 0.9987, 0.8311, 0.5605], ["Ga", 0.0001, 0.3333, 0.5579], ["N", 0.0, 0.5, 0.5448], ["N", 0.1667, 0.8333, 0.5448], ["N", 0.0, 0.0, 0.5448], ["N", 0.1667, 0.3333, 0.5448], ["N", 0.3333, 0.6667, 0.5448], ["N", 0.3333, 0.1667, 0.5448], ["N", 0.5, 0.5, 0.5448], ["N", 0.6667, 0.8333, 0.5448], ["N", 0.5, 0.0, 0.5448], ["N", 0.6667, 0.3333, 0.5448], ["N", 0.8333, 0.6667, 0.5448], ["N", 0.8333, 0.1667, 0.5448], ["Ga", 0.0, 0.5, 0.5018], ["Ga", 0.1667, 0.8333, 0.5018], ["Ga", 0.0, 0.0, 0.5018], ["Ga", 0.1667, 0.3333, 0.5018], ["Ga", 0.3333, 0.6667, 0.5018], ["Ga", 0.3333, 0.1667, 0.5018], ["Ga", 0.5, 0.5, 0.5018], ["Ga", 0.6667, 0.8333, 0.5018], ["Ga", 0.5, 0.0, 0.5018], ["Ga", 0.6667, 0.3333, 0.5018], ["Ga", 0.8333, 0.6667, 0.5018], ["Ga", 0.8333, 0.1667, 0.5018], ["N", 0.1667, 0.6667, 0.4878], ["N", 0.3333, 1.0, 0.4878], ["N", 0.1667, 0.1667, 0.4878], ["N", 0.3333, 0.5, 0.4878], ["N", 0.5, 0.8333, 0.4878], ["N", 0.5, 0.3333, 0.4878], ["N", 0.6667, 0.6667, 0.4878], ["N", 0.8333, 1.0, 0.4878], ["N", 0.6667, 0.1667, 0.4878], ["N", 0.8333, 0.5, 0.4878], ["N", 0.0, 0.8333, 0.4878], ["N", 1.0, 0.3333, 0.4878], ["Ga", 0.1667, 0.6667, 0.4448], ["Ga", 0.3333, 1.0, 0.4448], ["Ga", 0.1667, 0.1667, 0.4448], ["Ga", 0.3333, 0.5, 0.4448], ["Ga", 0.5, 0.8333, 0.4448], ["Ga", 0.5, 0.3333, 0.4448], ["Ga", 0.6667, 0.6667, 0.4448], ["Ga", 0.8333, 1.0, 0.4448], ["Ga", 0.6667, 0.1667, 0.4448], ["Ga", 0.8333, 0.5, 0.4448], ["Ga", 0.0, 0.8333, 0.4448], ["Ga", 1.0, 0.3333, 0.4448], ["N", 0.0, 0.5, 0.4308], ["N", 0.1667, 0.8333, 0.4308], ["N", 0.0, 0.0, 0.4308], ["N", 0.1667, 0.3333, 0.4308], ["N", 0.3333, 0.6667, 0.4308], ["N", 0.3333, 0.1667, 0.4308], ["N", 0.5, 0.5, 0.4308], ["N", 0.6667, 0.8333, 0.4308], ["N", 0.5, 0.0, 0.4308], ["N", 0.6667, 0.3333, 0.4308], ["N", 0.8333, 0.6667, 0.4308], ["N", 0.8333, 0.1667, 0.4308], ["Ga", 0.0, 0.5, 0.3878], ["Ga", 0.1667, 0.8333, 0.3878], ["Ga", 0.0, 0.0, 0.3878], ["Ga", 0.1667, 0.3333, 0.3878], ["Ga", 0.3333, 0.6667, 0.3878], ["Ga", 0.3333, 0.1667, 0.3878], ["Ga", 0.5, 0.5, 0.3878], ["Ga", 0.6667, 0.8333, 0.3878], ["Ga", 0.5, 0.0, 0.3878], ["Ga", 0.6667, 0.3333, 0.3878], ["Ga", 0.8333, 0.6667, 0.3878], ["Ga", 0.8333, 0.1667, 0.3878], ["N", 0.1667, 0.6667, 0.3738], ["N", 0.3333, 1.0, 0.3738], ["N", 0.1667, 0.1667, 0.3738], ["N", 0.3333, 0.5, 0.3738], ["N", 0.5, 0.8333, 0.3738], ["N", 0.5, 0.3333, 0.3738], ["N", 0.6667, 0.6667, 0.3738], ["N", 0.8333, 1.0, 0.3738], ["N", 0.6667, 0.1667, 0.3738], ["N", 0.8333, 0.5, 0.3738], ["N", 0.0, 0.8333, 0.3738], ["N", 1.0, 0.3333, 0.3738], ["H", 0.3333, 1.0, 0.3514], ["H", 0.1667, 0.1667, 0.3514], ["H", 0.3333, 0.5, 0.3514], ["H", 0.5, 0.8333, 0.3514], ["H", 0.6667, 0.6667, 0.3514], ["H", 0.6667, 0.1667, 0.3514], ["H", 0.8333, 0.5, 0.3514], ["H", 0.0, 0.8333, 0.3514], ["H", 1.0, 0.3333, 0.3514], ["Ga", 0.0027, 0.5039, 0.0026], ["Ga", 0.17, 0.8374, 0.9999], ["Ga", 0.0009, 0.0027, 0.0002], ["Ga", 0.1663, 0.34, 0.9991], ["Ga", 0.3366, 0.6726, 0.0005], ["Ga", 0.3294, 0.1682, 0.997], ["Ga", 0.4975, 0.503, 0.0002], ["Ga", 0.6682, 0.8383, 0.9998], ["Ga", 0.5036, 0.0085, 0.9998], ["Ga", 0.6677, 0.3384, 0.0017], ["Ga", 0.8337, 0.6709, 0.0007], ["Ga", 0.8338, 0.1686, 0.0012], ["N", 0.1703, 0.6731, 0.0145], ["N", 0.3351, 0.0067, 0.0133], ["N", 0.1667, 0.1716, 0.013], ["N", 0.3331, 0.5029, 0.0144], ["N", 0.5048, 0.8426, 0.0141], ["N", 0.4969, 0.3335, 0.0128], ["N", 0.6651, 0.669, 0.0141], ["N", 0.8352, 0.0022, 0.0143], ["N", 0.6698, 0.1742, 0.0152], ["N", 0.8342, 0.5048, 0.0145], ["N", 0.0018, 0.8356, 0.0139], ["N", 0.0006, 0.3347, 0.0149], ["Ga", 0.1679, 0.6683, 0.0571], ["Ga", 0.3339, 0.0015, 0.0564], ["Ga", 0.1671, 0.1677, 0.0562], ["Ga", 0.333, 0.5001, 0.0569], ["Ga", 0.5011, 0.835, 0.0567], ["Ga", 0.4986, 0.3326, 0.0564], ["Ga", 0.6661, 0.667, 0.0569], ["Ga", 0.8335, 0.0, 0.057], ["Ga", 0.667, 0.1673, 0.0574], ["Ga", 0.8334, 0.5007, 0.0573], ["Ga", 0.0004, 0.8336, 0.0569], ["Ga", 0.0004, 0.3329, 0.0572], ["N", 0.0, 0.5, 0.0711], ["N", 0.1667, 0.8333, 0.0711], ["N", 0.0, 0.0, 0.0711], ["N", 0.1667, 0.3333, 0.0711], ["N", 0.3333, 0.6667, 0.0711], ["N", 0.3333, 0.1667, 0.0711], ["N", 0.5, 0.5, 0.0711], ["N", 0.6667, 0.8333, 0.0711], ["N", 0.5, 0.0, 0.0711], ["N", 0.6667, 0.3333, 0.0711], ["N", 0.8333, 0.6667, 0.0711], ["N", 0.8333, 0.1667, 0.0711], ["Ga", 0.0, 0.5, 0.114], ["Ga", 0.1667, 0.8333, 0.114], ["Ga", 0.0, 0.0, 0.114], ["Ga", 0.1667, 0.3333, 0.114], ["Ga", 0.3333, 0.6667, 0.114], ["Ga", 0.3333, 0.1667, 0.114], ["Ga", 0.5, 0.5, 0.114], ["Ga", 0.6667, 0.8333, 0.114], ["Ga", 0.5, 0.0, 0.114], ["Ga", 0.6667, 0.3333, 0.114], ["Ga", 0.8333, 0.6667, 0.114], ["Ga", 0.8333, 0.1667, 0.114], ["N", 0.1667, 0.6667, 0.1281], ["N", 0.3333, 1.0, 0.1281], ["N", 0.1667, 0.1667, 0.1281], ["N", 0.3333, 0.5, 0.1281], ["N", 0.5, 0.8333, 0.1281], ["N", 0.5, 0.3333, 0.1281], ["N", 0.6667, 0.6667, 0.1281], ["N", 0.8333, 1.0, 0.1281], ["N", 0.6667, 0.1667, 0.1281], ["N", 0.8333, 0.5, 0.1281], ["N", 0.0, 0.8333, 0.1281], ["N", 1.0, 0.3333, 0.1281], ["Ga", 0.1667, 0.6667, 0.171], ["Ga", 0.3333, 1.0, 0.171], ["Ga", 0.1667, 0.1667, 0.171], ["Ga", 0.3333, 0.5, 0.171], ["Ga", 0.5, 0.8333, 0.171], ["Ga", 0.5, 0.3333, 0.171], ["Ga", 0.6667, 0.6667, 0.171], ["Ga", 0.8333, 1.0, 0.171], ["Ga", 0.6667, 0.1667, 0.171], ["Ga", 0.8333, 0.5, 0.171], ["Ga", 0.0, 0.8333, 0.171], ["Ga", 1.0, 0.3333, 0.171], ["N", 0.0, 0.5, 0.1851], ["N", 0.1667, 0.8333, 0.1851], ["N", 0.0, 0.0, 0.1851], ["N", 0.1667, 0.3333, 0.1851], ["N", 0.3333, 0.6667, 0.1851], ["N", 0.3333, 0.1667, 0.1851], ["N", 0.5, 0.5, 0.1851], ["N", 0.6667, 0.8333, 0.1851], ["N", 0.5, 0.0, 0.1851], ["N", 0.6667, 0.3333, 0.1851], ["N", 0.8333, 0.6667, 0.1851], ["N", 0.8333, 0.1667, 0.1851], ["Ga", 0.0, 0.5, 0.228], ["Ga", 0.1667, 0.8333, 0.228], ["Ga", 0.0, 0.0, 0.228], ["Ga", 0.1667, 0.3333, 0.228], ["Ga", 0.3333, 0.6667, 0.228], ["Ga", 0.3333, 0.1667, 0.228], ["Ga", 0.5, 0.5, 0.228], ["Ga", 0.6667, 0.8333, 0.228], ["Ga", 0.5, 0.0, 0.228], ["Ga", 0.6667, 0.3333, 0.228], ["Ga", 0.8333, 0.6667, 0.228], ["Ga", 0.8333, 0.1667, 0.228], ["N", 0.1667, 0.6667, 0.2421], ["N", 0.3333, 1.0, 0.2421], ["N", 0.1667, 0.1667, 0.2421], ["N", 0.3333, 0.5, 0.2421], ["N", 0.5, 0.8333, 0.2421], ["N", 0.5, 0.3333, 0.2421], ["N", 0.6667, 0.6667, 0.2421], ["N", 0.8333, 1.0, 0.2421], ["N", 0.6667, 0.1667, 0.2421], ["N", 0.8333, 0.5, 0.2421], ["N", 0.0, 0.8333, 0.2421], ["N", 1.0, 0.3333, 0.2421], ["H", 0.3333, 1.0, 0.2645], ["H", 0.1667, 0.1667, 0.2645], ["H", 0.3333, 0.5, 0.2645], ["H", 0.5, 0.8333, 0.2645], ["H", 0.6667, 0.6667, 0.2645], ["H", 0.6667, 0.1667, 0.2645], ["H", 0.8333, 0.5, 0.2645], ["H", 0.0, 0.8333, 0.2645], ["H", 1.0, 0.3333, 0.2645], ["O", 0.9922, 0.6659, 0.8544], ["Ta", 0.8155, 0.5391, 0.7017], ["O", 0.1709, 0.2145, 0.8484], ["Ta", 0.0543, 0.4254, 0.9305], ["O", 0.136, 0.925, 0.7108], ["O", 0.3663, 0.4132, 0.7573], ["O", 0.4927, 0.8434, 0.907], ["Hf", 0.5422, 0.2658, 0.8182], ["O", 0.325, 0.7896, 0.7086], ["O", 0.1161, 0.9523, 0.849], ["O", 0.3635, 0.1993, 0.7954], ["O", 0.7491, 0.3381, 0.6985], ["O", 0.1327, 0.0755, 0.761], ["O", 0.1623, 0.7974, 0.6573], ["Ta", 0.163, 0.6503, 0.6788], ["O", 0.1023, 0.3058, 0.9058], ["O", 0.8538, 0.9946, 0.9072], ["O", 0.1874, 0.8716, 0.9598], ["Ta", 0.6408, 0.4622, 0.87], ["O", 0.0085, 0.9948, 0.6583], ["O", 0.5063, 0.391, 0.9093], ["O", 0.8188, 0.1646, 0.9611], ["O", 0.9236, 0.7644, 0.7939], ["Hf", 0.7763, 0.5534, 0.7757], ["O", 0.9597, 0.2426, 0.8518], ["O", 0.702, 0.4239, 0.7415], ["Hf", 0.2829, 0.1172, 0.8633], ["O", 0.678, 0.3577, 0.9587], ["O", 0.1432, 0.5141, 0.8432], ["O", 0.4565, 0.334, 0.8534], ["O", 0.8376, 0.594, 0.6612], ["O", 0.8788, 0.6763, 0.7374], ["O", 0.1915, 0.8198, 0.7622], ["O", 0.1241, 0.5872, 0.9064], ["O", 0.5996, 0.7618, 0.8112], ["O", 0.6102, 0.1432, 0.9036], ["O", 0.7787, 0.0827, 0.7997], ["O", 0.647, 0.2247, 0.7864], ["Hf", 0.0403, 0.8715, 0.7513], ["O", 0.4344, 0.1921, 0.7344], ["O", 0.0113, 0.5985, 0.7052], ["O", 0.8112, 0.664, 0.96], ["O", 0.3582, 0.5267, 0.9114], ["Hf", 0.4727, 0.9718, 0.8806], ["O", 0.326, 0.4592, 0.8169], ["O", 0.06, 0.5101, 0.6523], ["O", 0.7325, 0.6403, 0.8533], ["O", 0.3791, 0.6829, 0.7699], ["Ta", 0.316, 0.2246, 0.758], ["Ta", 0.6766, 0.1895, 0.6698], ["O", 0.2925, 0.1654, 0.9557], ["Ta", 0.1608, 0.055, 0.6827], ["Ta", 0.1811, 0.9868, 0.9317], ["O", 0.151, 0.3067, 0.6538], ["Hf", 0.5139, 0.8573, 0.6811], ["O", 0.6525, 0.6589, 0.7622], ["O", 0.8293, 0.2456, 0.7468], ["O", 0.4396, 0.471, 0.6586], ["O", 0.8853, 0.462, 0.7907], ["Ta", 0.8431, 0.8604, 0.9327], ["O", 0.3663, 0.6862, 0.9619], ["O", 0.828, 0.1915, 0.653], ["Hf", 0.6208, 0.1991, 0.7391], ["O", 0.7057, 0.3689, 0.8477], ["O", 0.7637, 0.4994, 0.904], ["O", 0.4395, 0.0936, 0.8468], ["O", 0.6124, 0.2925, 0.6501], ["O", 0.677, 0.6849, 0.9166], ["O", 0.5361, 0.0649, 0.9613], ["O", 0.2254, 0.2272, 0.7054], ["O", 0.995, 0.9807, 0.9596], ["O", 0.6156, 0.9751, 0.853], ["Hf", 0.0043, 0.1372, 0.879], ["O", 0.6045, 0.0682, 0.7038], ["O", 0.0025, 0.8582, 0.9138], ["O", 0.6507, 0.8407, 0.6576], ["O", 0.8878, 0.9109, 0.7321], ["O", 0.5234, 0.0099, 0.6528], ["Ta", 0.1381, 0.3512, 0.8283], ["O", 0.8687, 0.9438, 0.846], ["Ta", 0.2806, 0.3962, 0.682], ["Ta", 0.713, 0.9367, 0.8264], ["O", 0.3064, 0.9992, 0.9012], ["O", 0.2316, 0.5184, 0.6972], ["O", 0.352, 0.7084, 0.6557], ["O", 0.0189, 0.5012, 0.9634], ["O", 0.6839, 0.6111, 0.7005], ["Ta", 0.3499, 0.8155, 0.7501], ["O", 0.0434, 0.3116, 0.7928], ["O", 0.1702, 0.3599, 0.9583], ["O", 0.6863, 0.8381, 0.9591], ["O", 0.4952, 0.9904, 0.756], ["O", 0.3055, 0.1171, 0.6563], ["Ta", 0.7146, 0.7539, 0.7266], ["O", 0.4949, 0.49, 0.9589], ["O", 0.6, 0.4641, 0.7998], ["O", 0.1934, 0.1467, 0.9022], ["Hf", 0.4686, 0.576, 0.7873], ["Ta", 0.6912, 0.2005, 0.94], ["Ta", 0.1375, 0.6452, 0.8672], ["O", 0.8737, 0.3296, 0.918], ["Hf", 0.4926, 0.7028, 0.9314], ["O", 0.3, 0.8043, 0.8611], ["Ta", 0.8531, 0.2775, 0.7853], ["Hf", 0.2995, 0.3415, 0.9267], ["O", 0.5799, 0.8024, 0.718], ["Ta", 0.665, 0.5133, 0.936], ["Hf", 0.9301, 0.7935, 0.8374]]}, "definitions": "The barrier for holes is the channel's valence edge less the insulator's, and that for electrons is the insulator's conduction edge less the channel's. By our own rule, the glass's valence edge passes over one filled level for every 20 anions, which in oxides usually puts it 0.2 to 0.7 eV under the highest, and with nitrogen can put it further. Its conduction edge passes over up to as many empty levels that are spread over fewer than ten atoms.", "run_times": ["r²SCAN and HSE06 on the channel's crystal (4 atoms): 11 s on 16 vCPUs (Intel Xeon).", "melt, quench and vibrations of the glass with PET-MAD, 6 runs (99 atoms): 2,014 to 2,420 s each on 4 vCPUs (AMD EPYC).", "r²SCAN relaxation of the glass in the DFT code, 6 runs (99 atoms): 110 to 450 s each on 16 vCPUs (AMD EPYC, Intel Xeon).", "levels of the glass in the DFT code, once with HSE06 and twice with dielectric-dependent PBE0, 6 runs (99 atoms): 310 to 580 s each on 16 vCPUs (AMD EPYC, Intel Xeon).", "melt and quench of the insulator on the channel with PET-MAD, 10 runs (276 atoms): 1,112 to 1,823 s each on 16 vCPUs (AMD EPYC, Intel Xeon).", "r²SCAN relaxation of the stack in the DFT code, 10 runs (366 atoms): 374 to 1,353 s each on 16 vCPUs (AMD EPYC, Intel Xeon)."]}